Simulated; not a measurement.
{"formula": "AgHfSi2O7", "space_group": "C2", "property": "piezoelectric response", "method": {"name": "r²SCAN, from the Berry phases and stresses of strained cells, the Born charges and the vibrations at Γ, at 0 K, with those charges from Berry phases, and with the electronic permittivity in HSE06, in its magnetic order", "program": "dft", "known_error": "In our tests of r²SCAN on three crystals like wurtzite, d₃₃ was 2 to 20% from the measured one, and a soft crystal's coefficients, or those whose electrons' and atoms' parts largely cancel, can be much further off; none of those tests was on a magnet."}, "notes": ["Perturbation theory here doesn't take r²SCAN with spin, so the electronic permittivity, on which k² and g rest in part, is HSE06's. In our tests HSE06's electronic permittivity was 5% below the measured one in MnO, and 7 to 25% below PBEsol+U's in four oxides.", "The coefficients are the independent ones of one domain, in Voigt's notation, with x along a and y in the plane of a and b. e is for a held strain, and d for a free crystal. Both change sign in the inverted crystal.", "The values leave out spin–orbit coupling.", "The remaining notes are on the crystal's structure and ground state.", "r²SCAN can choose the wrong magnetic order, or give one to a crystal that really has none."], "caution": "Some of these results are doubtful; see the notes after them.", "structure": {"cell": {"a": 6.818, "b": 8.541, "c": 4.752, "beta": 103.63}, "sites": [["Ag", "2a", 0, 0, 0], ["Hf", "2a", 0, 0.617, 0], ["Si", "4c", 0.204, 0.2898, 0.414], ["O", "2b", 0, 0.229, 0.5], ["O", "4c", 0.1215, 0.8006, 0.2857], ["O", "4c", 0.1699, 0.4562, 0.2519], ["O", "4c", 0.2444, 0.6532, 0.8011]], "relaxed_in": "r²SCAN", "starting_structure": "a calculated one from the Open Quantum Materials Database"}, "values": {"largest_longitudinal_e_C_per_m2": null, "largest_longitudinal_d_pC_per_N": null, "largest_shear_d_pC_per_N": null, "size_of_hydrostatic_d_pC_per_N": null, "largest_longitudinal_g_mV_m_per_N": null, "largest_thickness_coupling_k2_percent": null, "largest_shear_thickness_coupling_k2_percent": null, "largest_clamped_film_e31f_C_per_m2": null, "largest_harvesting_figure_GPa": null, "e_C_per_m2": null, "d_pC_per_N": null}, "ground_state": {"method": "r²SCAN", "program": "dft", "energy_above_hull_meV_per_atom": 63, "magnetic_order": "antiferromagnetic"}, "notes_on_the_results": {"notes": ["The numbers that follow are only as calculated, and are too unsure to count as results. A small error in the forces would change the coefficients e by more than a quarter, mostly through the vibration at 26 cm⁻¹. That vibration's kinetic energy is 73% Ag and 13% O.", "Piezoelectric stress coefficients, with x along a and y in the plane of a and b: e₁₄ = −7.00, e₁₆ = −2.21, e₂₁ = −0.11, e₂₂ = 0.16, e₂₃ = 0.11, e₂₅ = −0.06, e₃₄ = 2.51 and e₃₆ = 0.88 C/m². Strain coefficients, for a free crystal, as calculated but too unsure to count: d₁₄ = −551, d₁₆ = −56.1, d₂₁ = −1.2, d₂₂ = 0.9, d₂₃ = 0.7, d₂₅ = −1.6, d₃₄ = 198 and d₃₆ = 22.1 pC/N.", "Elastic constants, with the atoms free and no field: C₁₁ = 250, C₁₂ = 98.0, C₁₃ = 111, C₂₂ = 253, C₂₃ = 150, C₃₃ = 238, C₄₄ = 12.8, C₅₅ = 94.1, C₆₆ = 47.8, C₁₅ = −23.1, C₂₅ = 38.4, C₃₅ = 32.8 and C₄₆ = −0.9 GPa.", "The longitudinal e is largest in size along (x, y, z) = (−0.36, 0.58, 0.73), at +3.16 C/m². Of that, +0.17 comes from the electrons with the atoms held, and +2.99 from the atoms' shifts, to which the vibration at 26 cm⁻¹ (73% Ag and 13% O, by kinetic energy) gives +2.81.", "The coupling k² of a plate's longitudinal thickness vibration is too unsure to count as a result, since a strain or a vibration is so soft that a small error in its stiffness would change it by more than a quarter. A shear thickness vibration's k² is too unsure to count as a result, since a small error in the forces would change it by more than a quarter.", "A clamped film's transverse coefficient e₃₁,f is too unsure to count as a result, since a small error in the forces would change it by more than a quarter.", "The strain coefficients d are too unsure to count one by one, since together they would change by more than a quarter with C₁₁, C₂₂, … C₆₆ each 1 GPa stiffer and the vibrations stiffer by their likely error. Most of that change comes from the vibrations, the lowest of which is at 26 cm⁻¹. So stiffened, the largest longitudinal d would be 34.1 pC/N, a plate's largest voltage coefficient g would be 113 mV m/N and the largest shear coefficient would be 141 pC/N. The hydrostatic coefficient, which is the polarisation that an equal pressure on all sides gives, is less sensitive, and is 0.4 pC/N in size. For a field along the polar axis, in whichever sense gives the larger result, the least of the three principal strain coefficients is −1.0 pC/N.", "Those oversensitive figures came out as follows: the longitudinal k² 21.1%, the shear k² 79.7%, e₃₁,f 11.54 C/m², e₃₁,f²/ε 208.6 GPa, the largest longitudinal d 140.9 pC/N, a plate's largest g 223.2 mV m/N and the largest shear coefficient 580.4 pC/N.", "A comparison in PBEsol, with a U of 5 eV on Ag, on the crystal relaxed again, gave no result. The lowest vibration at Γ has a frequency of 17i cm⁻¹, which is within its error of zero, so the calculation can't tell whether the crystal would distort. That vibration's kinetic energy is 73% Ag and 13% O. That relaxation, and any run in PBEsol with phonons or Berry phases, count in this record's times, but not in its values.", "The remaining notes are on the crystal's structure and ground state.", "Without a U, the gap in r²SCAN of a compound with moments on an open d shell can be several times too narrow."]}, "run_times": {"this_property": ["r²SCAN finite-difference Γ-point phonons with their ground state, 2 runs (22 atoms, spin-polarised): 10 min (90 k-points) and 47 min (324 k-points) on 16 vCPUs (Intel Xeon).", "r²SCAN single point with Berry-phase polarisation, 43 runs (22 atoms, spin-polarised): from 40 s to 4.2 min (both of those: 240 k-points) on 16 vCPUs (Intel Xeon), summing to 76 min.", "HSE06 single point (22 atoms, 36 k-points, spin-polarised): 1.9 min on 16 vCPUs (Intel Xeon).", "HSE06 DFPT permittivity and Born charges with their ground state (22 atoms, 36 k-points, further k-points of its own for the field's response, spin-polarised): 21 min on 32 vCPUs (Intel Xeon).", "PBEsol+U single point, 4 runs (22 atoms, spin-polarised): from 10 s (20 k-points, light settings) to 16 s (36 k-points) on 4 vCPUs (AMD EPYC), summing to 52 s.", "PBEsol+U single point, 2 runs (22 atoms, spin-polarised): 18 s (160 k-points) and 21 s (144 k-points) on 16 vCPUs (AMD EPYC).", "PBEsol+U search for the lowest filling of the orbitals, 2 runs (22 atoms, 12 k-points, spin-polarised, light settings): 7 to 9 s each on 4 vCPUs (AMD EPYC).", "PBEsol+U relaxation (22 atoms, 72 k-points, spin-polarised, 6 steps): 22 s on 16 vCPUs (AMD EPYC).", "PBEsol+U single point with band energies, 3 runs (22 atoms, 144 k-points, spin-polarised): from 30 s (bands at 65 k-points) to 60 s (bands at 172 k-points) on 16 vCPUs (AMD EPYC), summing to 2.0 min.", "PBEsol+U DFPT Γ-point phonons, permittivity and Born charges with their ground state (22 atoms, 90 k-points, further k-points of its own for the field's response, spin-polarised): 4.5 min on 16 vCPUs (Intel Xeon).", "PBEsol+U DFPT Γ-point phonons with their ground state (22 atoms, 324 k-points, spin-polarised): 13 min on 16 vCPUs (Intel Xeon).", "Together these used 53 vCPU-hours."]}}